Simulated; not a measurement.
{"formula": "TlCl", "space_group": "Pm-3m", "property": "relaxed structure and ground state", "method": {"name": "r²SCAN", "program": "dft", "spin_orbit_shift_from": {"band gap": "r²SCAN+SOC", "formation energy": "r²SCAN+SOC"}, "in_general": "The crystal is relaxed with density functional theory in a plane-wave PAW code, using r²SCAN, a meta-GGA functional, with spin. DFT starts from a learned potential's guess (PET-MAD or PET-OMat) where that lies near the starting structure, and from the starting structure too where the guess goes far. A few collinear magnetic orders are tried wherever a moment survives, and the relaxation keeps the starting symmetry unless such an order lowers it. All this is at 0 K, for perfectly ordered crystals, without zero-point energy, spin–orbit coupling, a Hubbard U or long-range dispersion forces."}, "structure": {"cell": {"a": 3.839}, "sites": [["Tl", "1a", 0, 0, 0], ["Cl", "1b", 0.5, 0.5, 0.5]], "relaxed_in": "r²SCAN", "starting_structure": "a measured one from the Crystallography Open Database", "before_relaxation": {"space_group": "Pm-3m", "cell": {"a": 3.834}, "sites": [["Tl", "1a", 0, 0, 0], ["Cl", "1b", 0.5, 0.5, 0.5]]}}, "values": {"volume_Å3_per_atom": 28.28, "density_g_per_cm3": 7.04, "formation_energy_eV_per_atom": -1.176, "cohesive_energy_eV_per_atom": 2.87, "band_gap_eV": 2.51, "least_direct_gap_eV": 2.51, "formation_energy_with_spin_orbit_eV_per_atom": -1.086, "band_gap_with_spin_orbit_eV": 1.95, "magnetic_order": "none"}, "measured": ["Measured at an unlisted temperature: a = 3.834 Å (Wyckoff, Crystal Structures, volume 1, 1963; COD 9008794). That cell is probably in the old kX units, and so may be 0.2% too short. The relaxed volume is 0.4% larger."], "notes_on_the_results": {"notes": ["Relaxed TlCl: space group Pm-3m, 2 atoms in the primitive cell, 28.28 Å³ per atom, 7.04 g/cm³", "Neighbours: Tl has 8 Cl at 3.32 Å [TlCl₈ cube]. Cl has 8 Tl at 3.32 Å. The shortest Tl–Tl distance is 3.84 Å.", "Formation energy: −1.176 eV per atom, from hcp Tl (space group P6_3/mmc) and Cl₂ molecules.", "Magnetism: no moments survive from a start with parallel spins.", "Band gap (r²SCAN): 2.51 eV, direct, at X.", "Band gap in r²SCAN, with spin–orbit coupling: 1.95 eV, against 2.51 eV without it. With it the least direct gap is 2.32 eV.", "In r²SCAN the coupling raises the formation energy by 0.090 eV per atom, to −1.086."]}, "run_times": {"this_calculation": ["The learned potential PET-MAD, first guess at the structure, which DFT may not use (2 atoms): 14 s on 4 vCPUs (AMD EPYC).", "r²SCAN single point, 2 runs (2 atoms): 1 s (5×5×5 k-mesh) and 2 s (256 k-points, spin-polarised) on 4 vCPUs.", "r²SCAN relaxation, 2 runs (2 atoms): 2 s (256 k-points, 4 steps) and 3 s (686 k-points, 3 steps) on 4 vCPUs (AMD EPYC).", "r²SCAN single point with band energies, 2 runs (2 atoms, 256 k-points): 1 s (bands at 16 k-points) and 2 s (bands at 73 k-points) on 4 vCPUs (Intel Xeon).", "r²SCAN+SOC single point with band energies, 2 runs (2 atoms, 5×5×5 k-mesh): 2 s (bands at 7 k-points) and 5 s (with a search for the band edges over many further k-points) on 4 vCPUs (Intel Xeon).", "Together these used 2.1 vCPU-minutes."]}}